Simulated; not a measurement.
{"formula": "MgIn4Ga", "space_group": "Pmmm", "property": "plasma frequency and Fermi velocity", "method": {"name": "r²SCAN", "program": "The DFT code and BoltzTraP2 26.3.1", "known_error": "In our tests on 28 metals, its plasma frequencies missed the measured ones by 13% in the median and were mostly too high, most of all in the magnets Fe and FeSn, at 1.7 and 2.6 times the measured."}, "notes": ["BoltzTraP2 interpolated the bands from 11961 irreducible k-points. The sums over the Fermi surface are at 300 K, without spin–orbit coupling. The plasma frequency is Drude's, unscreened. All electrons are taken to have one mean free path λ, which isn't calculated. Correlations that make electrons heavier are left out."], "structure": {"cell": {"a": 3.195, "b": 3.437, "c": 13.092}, "sites": [["Mg", "1a", 0, 0, 0], ["In", "2s", 0.5, 0, 0.3536], ["In", "2t", 0.5, 0.5, 0.1578], ["Ga", "1g", 0, 0.5, 0.5]], "relaxed_in": "r²SCAN", "starting_structure": "a calculated one from the Alexandria database"}, "values": {"plasma_frequency_eV": 7.95, "rms_fermi_velocity_1e5_m_per_s": 12.4, "resistivity_times_mean_free_path_1e-16_ohm_m2": 10.1, "lowest_plasma_frequency_eV": 6.99, "highest_plasma_frequency_eV": 9.12, "resistivity_times_mean_free_path_along_best_axis_1e-16_ohm_m2": 8.14, "resistivity_times_mean_free_path_along_worst_axis_1e-16_ohm_m2": 12.3}, "ground_state": {"method": "r²SCAN", "program": "dft", "energy_above_hull_meV_per_atom": 58, "magnetic_order": "none"}, "notes_on_the_results": {"notes": ["The plasma frequency is 9.12 eV along b, 7.58 along a and 6.99 along c, with a root mean square of 7.95. On their own k-mesh, these sums have 0.38 states per eV and atom at the Fermi level.", "The resistivity times λ is 8.14 × 10⁻¹⁶ Ω m² along b, 11.0 along a and 12.3 along c, with a harmonic mean of 10.1.", "The remaining notes are on the crystal's structure and ground state.", "The crystal's relaxation began in space group P2/m with 6 atoms in the primitive cell, and ended within 0.03 Å of the higher symmetry of space group Pmmm."]}, "run_times": {"this_property": ["r²SCAN single point with band energies (6 atoms, 288 k-points, bands at 104 k-points): 23 s on 4 vCPUs (AMD EPYC).", "r²SCAN single point with band energies, 15 runs (6 atoms, 288 k-points): from 7 s (bands at 320 k-points) to 81 s (bands at 2,392 k-points) on 16 vCPUs, summing to 6.5 min.", "BoltzTraP2, band interpolation and Boltzmann transport, 4 runs (6 atoms, 7 bands): from 10 s (104 irreducible k-points) to 23 s (1,620 irreducible k-points) on 4 vCPUs (AMD EPYC), summing to 61 s.", "BoltzTraP2, band interpolation and Boltzmann transport, 2 runs (6 atoms, 7 bands): 3.1 min (4,389 irreducible k-points) and 9.4 min (11,961 irreducible k-points) on 32 vCPUs.", "Together these used 8.5 vCPU-hours."]}}